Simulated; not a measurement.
{"formula": "TaMnRuSn", "space_group": "F-43m", "property": "dielectric response", "method": {"name": "r²SCAN perturbation theory, at 0 K", "program": "dft", "known_error": "In our tests against measurements, in r²SCAN, electronic permittivities over 5, in transition metals' compounds, were typically 16% too high (12 crystals), and static ones over 40 were from 6 to 130% too high, the largest worst (8, mostly measured at room temperature)."}, "notes": ["The indices and the reflectance, at normal incidence, hold well below the gap and above the vibrations, and the polarisability is by Clausius and Mossotti's relation.", "The listed frequencies are harmonic, at Γ and transverse, with each degenerate set given once. Stability away from Γ wasn't calculated.", "The static permittivity is for a cell that keeps its shape, so it leaves out any part from a piezoelectric strain.", "The values leave out spin–orbit coupling.", "The remaining notes are on the crystal's structure and ground state.", "In an intermetallic compound, boride, carbide or silicide of a transition metal, the gap in r²SCAN can be too wide as well as too narrow."], "caution": "Some of these results are doubtful; see the notes after them.", "structure": {"cell": {"a": 6.237}, "sites": [["Ta", "4a", 0, 0, 0], ["Mn", "4c", 0.25, 0.25, 0.25], ["Ru", "4d", 0.75, 0.75, 0.75], ["Sn", "4b", 0.5, 0.5, 0.5]], "relaxed_in": "r²SCAN", "starting_structure": "a calculated one from the Open Quantum Materials Database"}, "values": {"static_permittivity": 59.2, "electronic_permittivity": 26.6, "ionic_permittivity": 32.6, "refractive_index": 5.16, "principal_refractive_indices": [5.159, 5.159, 5.159], "birefringence": 0.0, "reflectance_below_the_gap": 0.456, "electronic_polarisability_Å3_per_formula_unit": 13.0, "static_permittivity_tensor": [[59.2, 0, 0], [0, 59.2, 0], [0, 0, 59.2]], "electronic_permittivity_tensor": [[26.6, 0, 0], [0, 26.6, 0], [0, 0, 26.6]], "born_charges_e": [{"site": "Ta", "mean": 7.42}, {"site": "Mn", "mean": -5.64}, {"site": "Ru", "mean": -6.11}, {"site": "Sn", "mean": 4.33}], "infrared_active_frequencies_cm-1": [151, 216, 266], "permittivity_that_each_adds": [16.9, 14.5, 1.26], "other_optical_frequencies_cm-1": [], "highest_polar_longitudinal_frequency_cm-1": 298}, "ground_state": {"method": "r²SCAN", "program": "dft", "energy_above_hull_meV_per_atom": 93, "magnetic_order": "none"}, "notes_on_the_results": {"notes": ["The k-mesh may be coarse for the vibrations. It wasn't refined further, since a small error in their forces would change the static permittivity by under 4%.", "The least direct gap is only 0.69 eV in r²SCAN, whose gaps are usually too narrow, so the electronic permittivity and the figures that grow with it may be too large. In our tests r²SCAN's ε∞ was 7% above measurement in GaAs, but 29% in Cu₂O, whose band edge has d states.", "Of the 32.6 that the ions add to the mean permittivity, 16.9 comes from the vibration at 151 cm⁻¹ (kinetic energy 60% Ta, 19% Sn and 13% Ru) and 14.5 from that at 216 cm⁻¹ (55% Sn, 35% Ru and 10% Mn). The polar vibrations' mean frequency, weighted by what each adds and taken over inverse squares, is 174 cm⁻¹.", "The lowest optical vibration's kinetic energy is 60% Ta, 19% Sn and 13% Ru, and the highest one's 70% Mn and 30% Ru.", "With so narrow a gap the electronic permittivity can be far off."]}, "run_times": {"this_property": ["r²SCAN DFPT Γ-point phonons, permittivity and Born charges with their ground state (4 atoms, 9×9×9 k-mesh, further k-points of its own for the field's response): 59 s on 4 vCPUs (Intel Xeon)."]}}